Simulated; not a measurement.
{"material": "C2/m TaSb₂(20-1) on R-3m Sb(0001)", "family": "joints between two conductors", "design": {"substrate": "Sb", "film": "TaSb2", "fit": 1}, "method": "One abrupt interface between two stoichiometric slabs in vacuum, at 0 K, with the film strained to the substrate. Indices are on the axes of each space group's standard setting. Each crystal was relaxed beforehand in r²SCAN+rVV10 in VASP. The learned potential PET-MAD ranked its faces and endings, and with D3 chose the arrangement, and but for magnetic metals and some other magnets set the film's thinning and inner displacements and each slab's far face, which DFT holds as they are. r²SCAN+rVV10 in our DFT code (PAW, 480 eV, dipole correction) relaxed up to 6 Å on each side of the interface, and the same atoms of each slab alone, for up to three pairs of endings. The values are those of the pair with the highest work of separation less the cost of its two cuts, which is the potential's less what the bare slabs gain in DFT.", "check_against_measurements": {"summary": "The works were compared with published values for 30 pairs. The 6 pairs of solid elements, whose values rest on estimated surface energies, were 0.27 J/m² off (root mean square), but the 24 of a metal on a carbide, nitride or boride, mostly measured as liquid drops and then raised by 28% (the median by which the solid metals' calculated surface energies exceed their liquids' measured surface tensions), were 1.3 J/m² too high on average, and their differences hardly beat predicting none (1.15 against 1.26 J/m²). The work functions of 41 faces, nearly all of elements, were 0.31 eV off, and 0.11 eV too low on average. Works between other compounds, and the distance, are unchecked. About a fifth of the library was added after this comparison: most of its magnets, ordered alloys and semimetals, every crystal of over 24 atoms, and those with Pr, Nd or a noble gas.", "properties": {"work of separation": {"bar": "missed, with an error in a change of 1.18 J/m², against a bar of 0.45 and 1.44 for predicting no change", "least_change_taken_as_resolved": "1.45 J/m²"}, "contact potential": {"bar": "missed, with an error in a change of 0.41 eV, against a bar of 0.30 and 0.82 for predicting no change", "least_change_taken_as_resolved": "0.45 eV"}}}, "warnings": ["Nothing tests how far the two crystals would react in time, or whether this interface could be grown. Other faces, endings or oxygen contents can give very different values."], "caution": "Some of these results are doubtful; see the notes after them.", "substrate": {"formula": "Sb", "space_group": "R-3m", "lattice_lengths_A": [4.33, 4.33, 11.337], "face": "(0001)", "cells_in_the_ending": 1, "outer_planes_before_relaxing": "Sb, Sb at 1.5 Å", "bare_work_function_eV": 4.26}, "film": {"formula": "TaSb2", "space_group": "C2/m", "lattice_lengths_A": [10.245, 3.672, 8.328], "face": "(20-1)", "cells_in_the_ending": 1, "outer_planes_before_relaxing": "Sb, Sb at 0.3 Å, Ta at 1.0 Å, Ta at 2.1 Å", "on_the_relaxed_bare_face": "each element's outermost atom lies at a depth of 0.0 Å for Sb and 1.1 Å for Ta", "note": "The lattice lengths are the unstrained crystal's, and the bare levels the strained film's.", "bare_work_function_eV": 4.87}, "fit": "4 cells of TaSb₂(20-1) on 7 of Sb(0001), with [010] along [10-10], in 113.6 Å² and 128 atoms; the film is strained by +4.7% and +2.1% in the plane and −1.5% along its normal", "values": {"work_of_separation_J_per_m2": 0.52, "shortest_distance_across_A": 2.9, "contact_potential_eV": 0.61}, "standard_errors": {}, "definitions": {"work_of_separation_J_per_m2": "The energy to part the interface into two relaxed slabs, with the film still strained.", "shortest_distance_across_A": "The shortest distance between an atom of the substrate and one of the film.", "contact_potential_eV": "The film's work function less the substrate's, on the bare faces that join."}, "search": ["the learned potential PET-MAD, with D3's dispersion, relaxed 32 placings, and has a work of separation of 0.70 J/m² for this one", "Sb ends, before relaxing and in one cell of its face, in Sb, Sb at 1.5 Å", "TaSb₂ ends, before relaxing and in one cell of its face, in Sb, Sb at 0.3 Å, Ta at 1.0 Å, Ta at 2.1 Å"], "other_endings": [], "bonding": "shortest distance across 2.90 Å (Sb–Sb, the film's atom first); contacts within 1.17 times their covalent radii and 0.7 Å of both atoms' shortest: Sb–Sb 7.0 per nm² at 2.90–3.19 Å, Ta–Sb 2.6 per nm² at 3.21–3.49 Å", "structure": {"cell_A": [[0.0, 7.499, 0.0], [-15.154, -3.75, 0.0], [0.0, 0.0, 43.2]], "symbols": "Sb Sb Sb Sb Sb Sb Sb Sb Sb Sb Sb Sb Sb Sb Sb Sb Sb Sb Sb Sb Sb Sb Sb Sb Sb Sb Sb Sb Sb Sb Sb Sb Sb Sb Sb Sb Sb Sb Sb Sb Sb Sb Sb Sb Sb Sb Sb Sb Sb Sb Sb Sb Sb Sb Sb Sb Sb Sb Ta Ta Sb Sb Sb Sb Ta Ta Sb Sb Sb Sb Ta Ta Sb Sb Sb Sb Ta Ta Sb Sb Sb Sb Ta Ta Sb Sb Sb Sb Ta Ta Sb Sb Sb Sb Ta Ta Sb Sb Sb Sb Ta Ta Sb Sb Sb Sb Ta Ta Sb Sb Sb Sb Ta Ta Sb Sb Sb Sb Ta Ta Sb Sb Sb Sb Ta Ta Sb Sb", "substrate_atoms": 56, "positions_from_the_learned_potential_A": [[-12.99, 0.01, 7.56], [-10.82, 1.25, 9.06], [-12.98, 2.5, 11.38], [-10.82, 3.75, 12.87], [-10.82, 1.25, 15.13], [-12.99, 2.48, 16.65], [-12.95, -0.39, 19.01], [-10.78, 1.14, 20.17], [-8.66, 0.01, 7.56], [-6.49, 1.25, 9.06], [-8.65, 2.5, 11.38], [-6.49, 3.75, 12.87], [-6.49, 1.25, 15.13], [-8.63, 2.48, 16.65], [-8.43, 0.13, 18.86], [-6.24, 1.55, 20.56], [-10.82, 3.75, 7.56], [-8.66, 5.0, 9.06], [-10.82, -1.25, 11.38], [-8.66, -0.0, 12.87], [-8.66, 5.0, 15.13], [-10.79, -1.23, 16.66], [-10.83, 3.67, 18.8], [-8.73, 5.05, 20.31], [-4.33, 0.01, 7.56], [-2.16, 1.25, 9.06], [-4.32, 2.5, 11.38], [-2.16, 3.75, 12.87], [-2.16, 1.25, 15.13], [-4.34, 2.48, 16.63], [-4.35, 0.12, 18.9], [-2.13, 1.31, 20.39], [-6.49, 3.75, 7.56], [-4.33, 5.0, 9.06], [-6.49, -1.25, 11.38], [-4.33, -0.0, 12.87], [-4.33, 5.0, 15.13], [-6.48, -1.25, 16.63], [-6.48, 3.91, 18.86], [-4.62, 5.29, 20.69], [-15.15, -3.74, 7.56], [-12.99, -2.49, 9.06], [-15.15, -1.25, 11.38], [-12.99, -0.0, 12.87], [-12.99, -2.5, 15.13], [-0.05, 2.53, 16.67], [-0.0, 7.49, 18.82], [-12.95, -3.0, 20.62], [-2.16, 3.75, 7.56], [-15.15, 1.25, 9.06], [-2.16, 6.25, 11.38], [-0.0, 7.5, 12.87], [-15.15, 1.25, 15.13], [-2.18, 6.24, 16.64], [-2.43, 3.81, 18.91], [-0.06, 4.9, 20.05], [-0.36, 5.56, 35.64], [-4.45, 5.56, 35.4], [-2.33, 3.68, 34.57], [-6.92, 5.55, 33.59], [-4.77, 3.68, 33.03], [-1.43, 5.55, 32.59], [-14.68, -0.07, 30.66], [-3.79, 3.67, 30.33], [-1.65, 5.54, 29.71], [-6.2, 3.68, 28.61], [-4.06, 5.56, 27.98], [-0.75, 3.66, 27.66], [-6.42, 3.65, 25.7], [-3.12, 5.54, 25.28], [-0.98, 3.68, 24.75], [-5.52, 5.51, 23.65], [-3.41, 3.55, 22.91], [-15.04, 1.81, 22.81], [-0.36, 1.81, 35.64], [-4.45, 1.81, 35.4], [-2.33, -0.07, 34.57], [-6.92, 1.81, 33.59], [-4.77, -0.07, 33.03], [-1.43, 1.8, 32.59], [-14.68, 3.68, 30.66], [-3.79, -0.08, 30.33], [-1.65, 1.79, 29.71], [-6.2, -0.07, 28.61], [-4.06, 1.82, 27.98], [-0.75, -0.09, 27.66], [-6.43, -0.09, 25.69], [-3.12, 1.78, 25.31], [-0.96, -0.05, 24.73], [-5.54, 1.76, 23.64], [-3.38, -0.07, 22.92], [-0.0, 1.89, 22.73], [-7.94, -0.07, 35.64], [-12.02, -0.06, 35.4], [-9.91, -1.95, 34.57], [-14.49, -0.07, 33.59], [-12.34, -1.94, 33.03], [-9.01, -0.07, 32.59], [-7.1, 5.56, 30.66], [-11.37, -1.95, 30.33], [-9.23, -0.08, 29.71], [-13.77, -1.94, 28.61], [-11.63, -0.06, 27.98], [-8.32, -1.96, 27.66], [-14.01, -1.95, 25.74], [-10.66, -0.1, 25.37], [-8.55, -1.97, 24.8], [-13.09, -0.09, 23.82], [-10.97, -1.83, 22.89], [-7.62, -0.18, 22.75], [-7.94, 3.68, 35.64], [-12.02, 3.69, 35.4], [-9.91, 1.8, 34.57], [-14.49, 3.68, 33.59], [-12.34, 1.81, 33.03], [-9.01, 3.68, 32.59], [-7.1, 1.81, 30.66], [-11.37, 1.8, 30.33], [-9.23, 3.67, 29.71], [-13.77, 1.81, 28.61], [-11.63, 3.69, 27.98], [-8.32, 1.79, 27.66], [-13.98, 1.83, 25.74], [-10.7, 3.71, 25.32], [-8.56, 1.78, 24.72], [-13.08, 3.77, 23.64], [-11.03, 1.81, 22.98], [-7.62, 3.67, 22.78]], "relaxed_positions_A": [[-12.99, 0.01, 7.56], [-10.82, 1.25, 9.06], [-12.98, 2.5, 11.38], [-10.82, 3.75, 12.87], [-10.82, 1.25, 15.13], [-12.99, 2.46, 16.69], [-12.96, -0.2, 18.94], [-10.75, 1.19, 20.18], [-8.66, 0.01, 7.56], [-6.49, 1.25, 9.06], [-8.65, 2.5, 11.38], [-6.49, 3.75, 12.87], [-6.49, 1.25, 15.13], [-8.65, 2.5, 16.65], [-8.5, 0.03, 18.77], [-6.41, 1.42, 20.44], [-10.82, 3.75, 7.56], [-8.66, 5.0, 9.06], [-10.82, -1.25, 11.38], [-8.66, 0.0, 12.87], [-8.66, 5.0, 15.13], [-10.81, -1.25, 16.65], [-10.87, 3.73, 18.84], [-8.73, 5.04, 20.37], [-4.33, 0.01, 7.56], [-2.16, 1.25, 9.06], [-4.32, 2.5, 11.38], [-2.16, 3.75, 12.87], [-2.16, 1.25, 15.13], [-4.33, 2.48, 16.64], [-4.35, 0.07, 18.91], [-2.16, 1.28, 20.43], [-6.49, 3.75, 7.56], [-4.33, 5.0, 9.06], [-6.49, -1.25, 11.38], [-4.33, 0.0, 12.87], [-4.33, 5.0, 15.13], [-6.5, -1.25, 16.64], [-6.55, 3.88, 18.86], [-4.63, 5.18, 20.64], [-15.15, -3.74, 7.56], [-12.99, -2.49, 9.06], [-15.15, -1.25, 11.38], [-12.99, 0.0, 12.87], [-12.99, -2.5, 15.13], [-0.02, 2.5, 16.66], [0.01, 7.52, 18.87], [-12.97, -2.88, 20.69], [-2.16, 3.75, 7.56], [-15.15, 1.25, 9.06], [-2.16, 6.25, 11.38], [0.0, 7.5, 12.87], [-15.15, 1.25, 15.13], [-2.16, 6.23, 16.65], [-2.48, 3.8, 18.92], [-0.11, 4.93, 20.11], [-0.31, 5.49, 35.79], [-4.4, 5.5, 35.56], [-2.28, 3.62, 34.72], [-6.87, 5.49, 33.74], [-4.72, 3.62, 33.19], [-1.38, 5.49, 32.74], [-14.63, -0.13, 30.82], [-3.74, 3.61, 30.49], [-1.6, 5.48, 29.86], [-6.15, 3.62, 28.77], [-4.01, 5.5, 28.14], [-0.7, 3.6, 27.81], [-6.38, 3.58, 25.83], [-3.07, 5.47, 25.38], [-0.89, 3.62, 24.89], [-5.47, 5.46, 23.76], [-3.4, 3.49, 22.98], [-14.98, 1.73, 22.94], [-0.31, 1.74, 35.79], [-4.4, 1.75, 35.56], [-2.28, -0.13, 34.72], [-6.87, 1.74, 33.74], [-4.72, -0.13, 33.19], [-1.38, 1.74, 32.74], [-14.63, 3.62, 30.82], [-3.74, -0.14, 30.49], [-1.6, 1.73, 29.86], [-6.15, -0.13, 28.77], [-4.01, 1.75, 28.14], [-0.7, -0.15, 27.81], [-6.38, -0.15, 25.84], [-3.05, 1.72, 25.42], [-0.88, -0.12, 24.84], [-5.5, 1.69, 23.8], [-3.37, -0.15, 23.0], [0.05, 1.83, 22.85], [-7.89, -0.13, 35.79], [-11.98, -0.12, 35.56], [-9.86, -2.01, 34.72], [-14.44, -0.13, 33.74], [-12.29, -2.01, 33.19], [-8.96, -0.14, 32.74], [-7.05, 5.5, 30.82], [-11.32, -2.01, 30.49], [-9.18, -0.14, 29.86], [-13.73, -2.0, 28.77], [-11.58, -0.12, 28.14], [-8.28, -2.02, 27.81], [-13.97, -2.02, 25.87], [-10.61, -0.18, 25.47], [-8.45, -2.04, 24.91], [-13.05, -0.17, 23.91], [-10.96, -1.89, 22.96], [-7.56, -0.25, 22.85], [-7.89, 3.62, 35.79], [-11.98, 3.63, 35.56], [-9.86, 1.74, 34.72], [-14.44, 3.62, 33.74], [-12.29, 1.74, 33.19], [-8.96, 3.61, 32.74], [-7.05, 1.75, 30.82], [-11.32, 1.73, 30.49], [-9.18, 3.61, 29.86], [-13.73, 1.75, 28.77], [-11.58, 3.63, 28.14], [-8.28, 1.73, 27.81], [-13.94, 1.77, 25.86], [-10.63, 3.66, 25.42], [-8.48, 1.71, 24.84], [-13.03, 3.7, 23.76], [-10.99, 1.76, 23.08], [-7.53, 3.59, 22.88]], "largest_force_eV_per_A": 0.074}, "notes_on_the_results": {"warnings": ["Sb has few states at its Fermi level, which its faces, strain or doping can therefore move, and it's calculated without spin–orbit coupling.", "TaSb₂ has few states at its Fermi level, which its faces, strain or doping can therefore move, and it's calculated without spin–orbit coupling."]}, "run_times": ["structure search with the learned potential PET-MAD and D3 (128 atoms): 78 s on 16 vCPUs (Intel Xeon).", "r²SCAN+rVV10 relaxation of a slab in our DFT code, 3 runs (56 to 128 atoms): 60 to 316 s each on 16 vCPUs (AMD EPYC).", "r²SCAN+rVV10 single point of a slab in our DFT code (128 atoms): 260 s on 60 vCPUs (AMD EPYC).", "r²SCAN+rVV10 single point of a slab in our DFT code, 2 runs (56 to 72 atoms): 144 to 202 s each on 16 vCPUs (AMD EPYC)."]}